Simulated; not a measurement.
{"formula": "In2MoSbO8", "space_group": "Cmmm", "property": "lattice thermal conductivity", "of": {"temperature_K": 600}, "method": {"name": "the phonons' Boltzmann equation with three-phonon, four-phonon and isotope scattering but none by spins, and wave-like tunnelling between branches, on forces from r²SCAN+U", "program": "The DFT code, phono3py 4.13 and FourPhonon 1.3, with our own scripts for the force constants", "known_error": "In our test of r²SCAN near 300 K on 44 crystals that are bonded in three dimensions, it lay typically 13% above single crystals' measured values and 50% above polycrystals', and one in ten was off by a factor of 2. None of those was a metal or a magnet, or held hydrogen."}, "notes": ["The conductivity is a mean over directions, for the perfect lattice as it is at 0 K, whether or not that survives to this temperature.", "The force constants were fitted to the forces in 58 randomly displaced supercells, with Born charges found by perturbation theory with PBEsol+U, on the crystal as relaxed in that, with a U of 4.38 eV on Mo.", "The strongest bonds set the cubic forces' share, which says little of a loosely held atom.", "The carriers' medians are weighted by the heat that each mode carries, and that of the free path needn't be the product of the other two. These medians follow whichever modes still carry the heat, so more scattering can raise them.", "The carriers' speed along a direction is only its part that way, and the figures that name no direction are of the mean.", "Branches are counted from the lowest at each wavevector.", "The phonons' mesh has 686 wavevectors, and a listed mode's share of the heat is that of all its equivalent wavevectors together. The modes nearest Γ also stand for the longer waves that the mesh misses, so their shares, and those of the lowest frequencies, depend on the mesh.", "Tunnelling between branches is in the conductivity, and is left out of the shares of the heat and of the medians.", "The crystal is taken as perfectly ordered, and any mixing of its elements on one kind of site, as in a solid solution, would usually lower the conductivity, and greatly if their masses differ widely.", "The heat capacity and the diffusivity too are the vibrations' alone.", "Wavevectors q are in the reciprocal axes of the conventional cell.", "The values leave out spin–orbit coupling.", "The remaining notes are on the crystal's structure and ground state.", "The gap in r²SCAN+U may be too narrow, but a U on Mo or W can also open a gap in a crystal that is really a metal.", "r²SCAN+U can choose the wrong magnetic order, or give one to a crystal that really has none.", "A U can give moments to a compound with one d electron that really has none, as it does the metal SrVO₃, and VO₂, whose ions really pair."], "structure": {"cell": {"a": 6.654, "b": 6.857, "c": 6.404}, "sites": [["In", "4k", 0, 0, 0.2505], ["Mo", "2b", 0.5, 0, 0], ["Sb", "2c", 0.5, 0, 0.5], ["O", "4g", 0.2155, 0, 0], ["O", "4h", 0.2077, 0, 0.5], ["O", "8n", 0, 0.3176, 0.2501]], "relaxed_in": "r²SCAN+U (U = 2.7 eV on Mo)", "starting_structure": "a calculated one from the Alexandria database"}, "values": {"conductivity_W_per_m_K": 11, "conductivity_by_axis_W_per_m_K": {"a": 11, "b": 6.8, "c": 14}, "isotopically_pure_conductivity_W_per_m_K": 11, "conductivity_in_100_nm_grains_W_per_m_K": 7.9, "conductivity_by_axis_within_one_100_nm_grain_W_per_m_K": {"a": 8.1, "b": 5.1, "c": 11}, "frequency_below_which_heat_is_carried_in_100_nm_grains_cm-1": {"50%": 112, "90%": 268}, "percent_of_heat_by_the_lowest_three_branches_in_100_nm_grains": 53, "lattice_thermal_diffusivity_mm2_per_s": 3.4, "isochoric_heat_capacity_MJ_per_m3_K": 3.14, "heat_carriers": {"median_free_path_nm": 23, "median_speed_km_per_s": 3.6, "median_lifetime_ps": 5.9, "percent_of_heat_capacity_that_carries_half_the_heat": 1.7}, "heat_carriers_along_the_best_direction": {"median_speed_km_per_s": 3.2, "median_lifetime_ps": 4.7, "percent_of_heat_capacity_that_carries_half_the_heat": 1.2}, "heat_carriers_along_the_worst_direction": {"median_speed_km_per_s": 2.8, "median_lifetime_ps": 5.5, "percent_of_heat_capacity_that_carries_half_the_heat": 0.74}, "frequency_below_which_heat_is_carried_cm-1": {"50%": 89, "90%": 233}, "percent_of_heat_by_frequency_cm-1": {"0 to 50": 18, "50 to 100": 37, "100 to 150": 21, "150 to 200": 10, "200 to 250": 6, "250 to 300": 3, "over 300": 5}, "percent_of_heat_by_branch": {"1": 25, "2": 22, "3": 17, "4": 4, "5": 6, "6": 4, "7 to 36": 22}, "modes_that_carry_the_most_heat": [{"branch": 3, "at": "q = (0, 0, 1/7)", "equivalent_wavevectors": 2, "frequency_cm-1": 59, "speed_km_per_s": 7.8, "lifetime_ps": 24, "percent_of_heat": 2.3}, {"branch": 3, "at": "q = (1/7, 1/7, 1/7)", "equivalent_wavevectors": 8, "frequency_cm-1": 86, "speed_km_per_s": 7.2, "lifetime_ps": 9.2, "percent_of_heat": 2.2}, {"branch": 3, "at": "q = (1/7, 1/7, 0)", "equivalent_wavevectors": 4, "frequency_cm-1": 62, "speed_km_per_s": 7.1, "lifetime_ps": 14, "percent_of_heat": 1.8}, {"branch": 2, "at": "q = (1/7, 0, 0)", "equivalent_wavevectors": 2, "frequency_cm-1": 31, "speed_km_per_s": 4.1, "lifetime_ps": 68, "percent_of_heat": 1.7}, {"branch": 3, "at": "q = (1/7, 0, 1/7)", "equivalent_wavevectors": 4, "frequency_cm-1": 81, "speed_km_per_s": 7.6, "lifetime_ps": 11, "percent_of_heat": 1.6}, {"branch": 2, "at": "q = (0, 1/7, 0)", "equivalent_wavevectors": 2, "frequency_cm-1": 22, "speed_km_per_s": 3.0, "lifetime_ps": 120, "percent_of_heat": 1.6}, {"branch": 1, "at": "q = (0, 1/7, 1/7)", "equivalent_wavevectors": 4, "frequency_cm-1": 35, "speed_km_per_s": 3.8, "lifetime_ps": 43, "percent_of_heat": 1.6}, {"branch": 1, "at": "q = (1/7, 1/7, 0)", "equivalent_wavevectors": 4, "frequency_cm-1": 37, "speed_km_per_s": 3.7, "lifetime_ps": 46, "percent_of_heat": 1.6}], "heat_capacity_weighted_anharmonic_linewidth_percent_of_frequency": 3.0, "cubic_forces_at_classical_thermal_displacements_percent_of_harmonic": 20, "four_phonon_percent_of_heat_carrying_phonons_scattering": 11, "tunnelling_percent_of_conductivity": 6}, "ground_state": {"method": "r²SCAN+U", "program": "dft", "energy_above_hull_meV_per_atom": 6, "magnetic_order": "antiferromagnetic"}, "notes_on_the_results": {"notes": ["The forces are those of the antiferromagnetic state that was calculated, at 0 K. Its spins or orbitals then have less symmetry than the crystal, so the fit averages the force constants over their domains, and misses the harmonic forces by 1.0%. Heat that the spins carry is left out, and so is their scattering of phonons. That scattering would lower the lattice's part, above all where the spins are disordered. In our test at 300 K, MnF₂, MnO and MnTe, and NiO and Fe₂O₃ with a U, came out at 0.7 to 1.4 times their measured conductivities, but Cr₂O₃ at 3.4 times.", "The conductivity would be 13% higher without four-phonon scattering, and 1% higher in the relaxation-time approximation.", "Our own correction for the longest sound waves, which phono3py's mesh samples poorly, gives 10% of the conductivity.", "The grains' walls are taken to scatter every phonon. The conductivity in grains includes 0.69 W/(m K) of tunnelling, which was calculated again with the walls' scattering added to the modes' widths. The values by axis within one grain include tunnelling.", "Tunnelling isn't calculated again for the mean values without four-phonon scattering and with one isotope of each element, but is held at 0.69 W/(m K).", "By the fitted force constants, the lowest optical mode at Γ is 113 cm⁻¹, moving the atoms mostly along a, with 92% of its kinetic energy on In; and the lowest mode of the waves that double the cell, at the zone-boundary point q = (1, 0, 0), is 66 cm⁻¹, moving the atoms mostly along a, with 49% of its kinetic energy on In, 22% on Sb, 18% on Mo and 12% on O. A mode can be low because its atoms are heavy, so these shares needn't show which atom is held most loosely.", "A separate calculation of its harmonic spectrum, by frozen waves, found no imaginary mode at its own wavevectors."]}, "run_times": {"this_property": ["Drawing of randomly displaced supercells: 2 s on 4 vCPUs (AMD EPYC).", "r²SCAN+U single point, 62 runs (spin-polarised): from 15 s (96 atoms, 2 k-points) to 79 s (120 atoms, 6 k-points) on 16 vCPUs (AMD EPYC), summing to 32 min.", "PBEsol+U single point, 4 runs (24 atoms, spin-polarised): from 9 s (16 k-points, light settings) to 19 s (32 k-points) on 4 vCPUs (AMD EPYC), summing to 58 s.", "PBEsol+U single point (24 atoms, 128 k-points, spin-polarised): 15 s on 16 vCPUs (AMD EPYC).", "PBEsol+U search for the lowest filling of the orbitals, 2 runs (24 atoms, 12 k-points, spin-polarised, light settings): 6 to 29 s each on 4 vCPUs (AMD EPYC).", "PBEsol+U relaxation (24 atoms, 32 k-points, spin-polarised, 6 steps): 13 s on 16 vCPUs (AMD EPYC).", "PBEsol+U single point with band energies, 2 runs (24 atoms, 128 k-points, spin-polarised): 18 s (bands at 5 k-points) and 32 s (bands at 93 k-points) on 16 vCPUs (AMD EPYC).", "PBEsol+U DFPT permittivity and Born charges with their ground state (24 atoms, 54 k-points, further k-points of its own for the field's response, spin-polarised): 27 s on 16 vCPUs (AMD EPYC).", "phono3py and FourPhonon, phonon Boltzmann transport with three-phonon scattering and randomly sampled four-phonon processes, after a fit of force constants to given forces (12 atoms, 686 three-phonon q-points): 5.2 min on 16 vCPUs (AMD EPYC).", "Together these used 11 vCPU-hours."]}}